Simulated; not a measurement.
{"formula": "TlVO2(TeO3)", "space_group": "Pna2_1", "property": "Bader charges", "method": {"name": "r²SCAN, with Bader's analysis of the density", "program": "our DFT code", "known_error": "In our tests on over 100 crystals, our DFT code's and VASP's mean charges of an element differed by 0.01 e in the median, and by about 0.3 e at most, in perchlorates, where our DFT code's match a calculation with all the electrons."}, "notes": ["Sites are numbered by element in the order of the structure's list, and are given only where an element's atoms differ by 0.05 e or more.", "A Bader charge is not an oxidation state: in a salt it's usually smaller, and in an alloy it also counts how the atoms share the space.", "Our own script averages the atoms' charges, and gives any maximum of the density on a bond between two like atoms of a non-metal or metalloid to those atoms.", "The values leave out spin–orbit coupling.", "The remaining notes are on the crystal's structure and ground state.", "In our tests on thirteen oxides of pentavalent V, the gap in r²SCAN was from 13% narrower than the measured one to 30% wider, and more often wider."], "values": {"mean_charges_e": {"Tl": 0.84, "V": 2.3, "Te": 2.41, "O": -1.11}, "charges_of_unlike_sites_e": {"O1": -0.98, "O2": -1.22, "O3": -1.21, "O4": -0.96, "O5": -1.19}, "mean_basin_volumes_Å3": {"Tl": 29.9, "V": 6.6, "Te": 18.3, "O": 14.0}}, "structure": {"cell": {"a": 7.287, "b": 8.646, "c": 7.902}, "sites": [["Tl", "4a", 0.0273, 0.1055, 0], ["V", "4a", 0.2254, 0.7417, 0.1245], ["Te", "4a", 0.0226, 0.5361, 0.8121], ["O", "4a", 0.064, 0.1731, 0.6501], ["O", "4a", 0.1005, 0.5528, 0.0465], ["O", "4a", 0.1288, 0.6334, 0.3546], ["O", "4a", 0.2282, 0.8203, 0.9325], ["O", "4a", 0.2422, 0.4214, 0.76]], "relaxed_in": "r²SCAN", "starting_structure": "a calculated one from the Materials Project"}, "ground_state": {"method": "r²SCAN", "program": "our DFT code", "energy_above_hull_meV_per_atom": 0, "magnetic_order": "none"}, "run_times": {"this_property": ["Our DFT code, r²SCAN single point with Bader charges (32 atoms, 96 k-points): 35 s on 16 vCPUs (AMD EPYC)."]}}